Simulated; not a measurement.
{"material": "amorphous Hf₀.₉Mg₀.₁O₁.₉ on GaN", "family": "amorphous insulators on GaN and silicon carbide", "design": {"channel": "GaN", "host": "Hf", "guest": "Mg", "share": 0.1, "nitrogen": 0}, "what": "one periodic stack of amorphous Hf₀.₉Mg₀.₁O₁.₉ and GaN(0001), with two interfaces", "formula": "Ga120Hf33Mg4H18N120O79", "method": "Quenched from the melt with the learned potential PET-MAD, and partly relaxed in r²SCAN with the channel's inner planes held. The barriers use this stack's line-up, HSE06 edges for the channel, and dielectric-dependent PBE0 edges for the vibrating glass. The channel is two mirrored halves, whose backs are capped with hydrogen and face each other across a gap.", "check_against_measurements": {"summary": "Barriers for holes were compared with 18 photoemission values from three groups, mostly of simple oxides on GaN. A change of insulator within one group's values was 0.63 eV off, against 1.03 eV for predicting no change, but among the metal oxides alone it was hardly better than predicting no change. Barriers for electrons failed the same check (1.6 eV off, no better than no change), and oxynitrides, the interface's own dipole and the other properties are unchecked.", "properties": {"barrier for holes": {"bar": "missed, with an error in a change of 0.63 eV, where 0.5 was allowed and predicting no change gives 1.03", "least_change_taken_as_resolved": "0.65 eV"}}, "failed": {"barrier for electrons": "an error in a change of 1.63 eV, against a bar of 0.50 and 1.60 for predicting no change"}}, "known_limit": "Against 12 measured cases on GaN and SiC, ten of this method's conduction edges were within about 0.8 eV, as often high as low. MgO's was about 3 eV too low, and that of an oxide of Al and Ti 1.5 eV too high. So a change in the barrier for electrons between insulators was no better than predicting none.", "caveats": ["By our own rule, a cell is partly crystallised if its cations' strongest Bragg peak is over half a perfect crystal's. Glassy ones have 0.15 to 0.4 of it, and some lie between.", "The hybrid's gaps of these glasses can miss those of real films by about 2 eV either way. Silica's is 9.9 eV against a measured 8.9 (Afanas'ev and Stesmans, 2000), and MgO's barriers on GaN are 2.3 eV for holes and 0.1 for electrons, against a measured 1.2 and 2.8 (Supardan and colleagues, 2019)."], "against_photoemission": "This very pair wasn't compared. In the check's HfO₂ on GaN, the barrier for holes is 0.31 eV above the median of 2 series of measurements (whose values span 1.3 eV). This design may miss by another amount.", "quench_ps": 13.8, "partly_crystallised": false, "strongest_bragg_peak_of_the_cations": 0.321, "barriers_ev": {"electrons": 1.9, "holes": 0.937}, "r2scan_gap_at_one_k_point_ev": 2.174, "largest_force_left_ev_angstrom": 0.04, "structure_from_learned_potential": {"lattice_angstrom": [[9.567, 5.524, 0.0], [-9.567, 5.524, 0.0], [0.0, 0.0, 44.326]], "sites_fractional": [["Ga", 0.0037, 0.5043, 0.6343], ["Ga", 0.1696, 0.8384, 0.6326], ["Ga", 0.0061, 0.0048, 0.6306], ["Ga", 0.1702, 0.3445, 0.6332], ["Ga", 0.3348, 0.6717, 0.635], ["Ga", 0.3355, 0.1717, 0.6327], ["Ga", 0.4979, 0.5011, 0.635], ["Ga", 0.6585, 0.827, 0.6292], ["Ga", 0.5054, 0.0034, 0.6328], ["Ga", 0.6663, 0.3321, 0.6326], ["Ga", 0.8329, 0.6672, 0.6292], ["Ga", 0.8426, 0.176, 0.6314], ["N", 0.1688, 0.6709, 0.6194], ["N", 0.3381, 0.0046, 0.619], ["N", 0.1691, 0.1748, 0.6187], ["N", 0.3376, 0.5085, 0.6187], ["N", 0.497, 0.8354, 0.6176], ["N", 0.5023, 0.3367, 0.6189], ["N", 0.6636, 0.6624, 0.6168], ["N", 0.833, 0.0003, 0.6198], ["N", 0.6709, 0.1689, 0.6181], ["N", 0.8345, 0.4991, 0.6187], ["N", 0.0026, 0.8357, 0.6174], ["N", 0.0051, 0.3416, 0.6171], ["Ga", 0.1672, 0.6667, 0.575], ["Ga", 0.3343, 0.0006, 0.5746], ["Ga", 0.1677, 0.1689, 0.5743], ["Ga", 0.3344, 0.5017, 0.5749], ["Ga", 0.4981, 0.8331, 0.5739], ["Ga", 0.5006, 0.3344, 0.5747], ["Ga", 0.6652, 0.6647, 0.5735], ["Ga", 0.8333, 0.0003, 0.5743], ["Ga", 0.6669, 0.1669, 0.5742], ["Ga", 0.8338, 0.4989, 0.5744], ["Ga", 0.0009, 0.8335, 0.5736], ["Ga", 0.0014, 0.3352, 0.5739], ["N", 0.0, 0.5, 0.56], ["N", 0.1667, 0.8333, 0.56], ["N", 0.0, 0.0, 0.56], ["N", 0.1667, 0.3333, 0.56], ["N", 0.3333, 0.6667, 0.56], ["N", 0.3333, 0.1667, 0.56], ["N", 0.5, 0.5, 0.56], ["N", 0.6667, 0.8333, 0.56], ["N", 0.5, 0.0, 0.56], ["N", 0.6667, 0.3333, 0.56], ["N", 0.8333, 0.6667, 0.56], ["N", 0.8333, 0.1667, 0.56], ["Ga", 0.0, 0.5, 0.5158], ["Ga", 0.1667, 0.8333, 0.5158], ["Ga", 0.0, 0.0, 0.5158], ["Ga", 0.1667, 0.3333, 0.5158], ["Ga", 0.3333, 0.6667, 0.5158], ["Ga", 0.3333, 0.1667, 0.5158], ["Ga", 0.5, 0.5, 0.5158], ["Ga", 0.6667, 0.8333, 0.5158], ["Ga", 0.5, 0.0, 0.5158], ["Ga", 0.6667, 0.3333, 0.5158], ["Ga", 0.8333, 0.6667, 0.5158], ["Ga", 0.8333, 0.1667, 0.5158], ["N", 0.1667, 0.6667, 0.5014], ["N", 0.3333, 1.0, 0.5014], ["N", 0.1667, 0.1667, 0.5014], ["N", 0.3333, 0.5, 0.5014], ["N", 0.5, 0.8333, 0.5014], ["N", 0.5, 0.3333, 0.5014], ["N", 0.6667, 0.6667, 0.5014], ["N", 0.8333, 1.0, 0.5014], ["N", 0.6667, 0.1667, 0.5014], ["N", 0.8333, 0.5, 0.5014], ["N", 0.0, 0.8333, 0.5014], ["N", 1.0, 0.3333, 0.5014], ["Ga", 0.1667, 0.6667, 0.4572], ["Ga", 0.3333, 1.0, 0.4572], ["Ga", 0.1667, 0.1667, 0.4572], ["Ga", 0.3333, 0.5, 0.4572], ["Ga", 0.5, 0.8333, 0.4572], ["Ga", 0.5, 0.3333, 0.4572], ["Ga", 0.6667, 0.6667, 0.4572], ["Ga", 0.8333, 1.0, 0.4572], ["Ga", 0.6667, 0.1667, 0.4572], ["Ga", 0.8333, 0.5, 0.4572], ["Ga", 0.0, 0.8333, 0.4572], ["Ga", 1.0, 0.3333, 0.4572], ["N", 0.0, 0.5, 0.4428], ["N", 0.1667, 0.8333, 0.4428], ["N", 0.0, 0.0, 0.4428], ["N", 0.1667, 0.3333, 0.4428], ["N", 0.3333, 0.6667, 0.4428], ["N", 0.3333, 0.1667, 0.4428], ["N", 0.5, 0.5, 0.4428], ["N", 0.6667, 0.8333, 0.4428], ["N", 0.5, 0.0, 0.4428], ["N", 0.6667, 0.3333, 0.4428], ["N", 0.8333, 0.6667, 0.4428], ["N", 0.8333, 0.1667, 0.4428], ["Ga", 0.0, 0.5, 0.3986], ["Ga", 0.1667, 0.8333, 0.3986], ["Ga", 0.0, 0.0, 0.3986], ["Ga", 0.1667, 0.3333, 0.3986], ["Ga", 0.3333, 0.6667, 0.3986], ["Ga", 0.3333, 0.1667, 0.3986], ["Ga", 0.5, 0.5, 0.3986], ["Ga", 0.6667, 0.8333, 0.3986], ["Ga", 0.5, 0.0, 0.3986], ["Ga", 0.6667, 0.3333, 0.3986], ["Ga", 0.8333, 0.6667, 0.3986], ["Ga", 0.8333, 0.1667, 0.3986], ["N", 0.1667, 0.6667, 0.3842], ["N", 0.3333, 1.0, 0.3842], ["N", 0.1667, 0.1667, 0.3842], ["N", 0.3333, 0.5, 0.3842], ["N", 0.5, 0.8333, 0.3842], ["N", 0.5, 0.3333, 0.3842], ["N", 0.6667, 0.6667, 0.3842], ["N", 0.8333, 1.0, 0.3842], ["N", 0.6667, 0.1667, 0.3842], ["N", 0.8333, 0.5, 0.3842], ["N", 0.0, 0.8333, 0.3842], ["N", 1.0, 0.3333, 0.3842], ["H", 0.3333, 1.0, 0.3612], ["H", 0.1667, 0.1667, 0.3612], ["H", 0.3333, 0.5, 0.3612], ["H", 0.5, 0.8333, 0.3612], ["H", 0.6667, 0.6667, 0.3612], ["H", 0.6667, 0.1667, 0.3612], ["H", 0.8333, 0.5, 0.3612], ["H", 0.0, 0.8333, 0.3612], ["H", 1.0, 0.3333, 0.3612], ["Ga", 0.0017, 0.4988, 0.0003], ["Ga", 0.1695, 0.8297, 0.9984], ["Ga", 0.002, 0.9964, 0.0004], ["Ga", 0.1693, 0.3317, 0.0023], ["Ga", 0.3358, 0.6621, 0.0], ["Ga", 0.3364, 0.1678, 0.002], ["Ga", 0.5028, 0.4972, 0.0029], ["Ga", 0.67, 0.8324, 0.0017], ["Ga", 0.5006, 0.9967, 0.9968], ["Ga", 0.6689, 0.3339, 0.9985], ["Ga", 0.8363, 0.666, 0.9997], ["Ga", 0.8337, 0.1652, 0.9985], ["N", 0.1694, 0.6631, 0.0143], ["N", 0.3364, 0.9989, 0.0132], ["N", 0.1666, 0.1633, 0.0154], ["N", 0.336, 0.498, 0.0156], ["N", 0.5014, 0.8321, 0.014], ["N", 0.5047, 0.3321, 0.0156], ["N", 0.6706, 0.6666, 0.0149], ["N", 0.8363, 0.9998, 0.0143], ["N", 0.6653, 0.1649, 0.0127], ["N", 0.8349, 0.4987, 0.0141], ["N", 0.0039, 0.831, 0.0142], ["N", 0.9993, 0.3306, 0.0142], ["Ga", 0.1669, 0.6663, 0.0583], ["Ga", 0.3341, 0.9992, 0.0578], ["Ga", 0.1665, 0.1659, 0.0591], ["Ga", 0.3337, 0.5003, 0.0593], ["Ga", 0.4999, 0.8337, 0.0583], ["Ga", 0.5012, 0.333, 0.0592], ["Ga", 0.6679, 0.6671, 0.059], ["Ga", 0.8342, 0.0007, 0.0585], ["Ga", 0.666, 0.1662, 0.0574], ["Ga", 0.8333, 0.4996, 0.0582], ["Ga", 0.001, 0.8329, 0.0582], ["Ga", 0.9992, 0.3328, 0.0584], ["N", 0.0, 0.5, 0.073], ["N", 0.1667, 0.8333, 0.073], ["N", 0.0, 0.0, 0.073], ["N", 0.1667, 0.3333, 0.073], ["N", 0.3333, 0.6667, 0.073], ["N", 0.3333, 0.1667, 0.073], ["N", 0.5, 0.5, 0.073], ["N", 0.6667, 0.8333, 0.073], ["N", 0.5, 0.0, 0.073], ["N", 0.6667, 0.3333, 0.073], ["N", 0.8333, 0.6667, 0.073], ["N", 0.8333, 0.1667, 0.073], ["Ga", 0.0, 0.5, 0.1172], ["Ga", 0.1667, 0.8333, 0.1172], ["Ga", 0.0, 0.0, 0.1172], ["Ga", 0.1667, 0.3333, 0.1172], ["Ga", 0.3333, 0.6667, 0.1172], ["Ga", 0.3333, 0.1667, 0.1172], ["Ga", 0.5, 0.5, 0.1172], ["Ga", 0.6667, 0.8333, 0.1172], ["Ga", 0.5, 0.0, 0.1172], ["Ga", 0.6667, 0.3333, 0.1172], ["Ga", 0.8333, 0.6667, 0.1172], ["Ga", 0.8333, 0.1667, 0.1172], ["N", 0.1667, 0.6667, 0.1316], ["N", 0.3333, 1.0, 0.1316], ["N", 0.1667, 0.1667, 0.1316], ["N", 0.3333, 0.5, 0.1316], ["N", 0.5, 0.8333, 0.1316], ["N", 0.5, 0.3333, 0.1316], ["N", 0.6667, 0.6667, 0.1316], ["N", 0.8333, 1.0, 0.1316], ["N", 0.6667, 0.1667, 0.1316], ["N", 0.8333, 0.5, 0.1316], ["N", 0.0, 0.8333, 0.1316], ["N", 1.0, 0.3333, 0.1316], ["Ga", 0.1667, 0.6667, 0.1758], ["Ga", 0.3333, 1.0, 0.1758], ["Ga", 0.1667, 0.1667, 0.1758], ["Ga", 0.3333, 0.5, 0.1758], ["Ga", 0.5, 0.8333, 0.1758], ["Ga", 0.5, 0.3333, 0.1758], ["Ga", 0.6667, 0.6667, 0.1758], ["Ga", 0.8333, 1.0, 0.1758], ["Ga", 0.6667, 0.1667, 0.1758], ["Ga", 0.8333, 0.5, 0.1758], ["Ga", 0.0, 0.8333, 0.1758], ["Ga", 1.0, 0.3333, 0.1758], ["N", 0.0, 0.5, 0.1902], ["N", 0.1667, 0.8333, 0.1902], ["N", 0.0, 0.0, 0.1902], ["N", 0.1667, 0.3333, 0.1902], ["N", 0.3333, 0.6667, 0.1902], ["N", 0.3333, 0.1667, 0.1902], ["N", 0.5, 0.5, 0.1902], ["N", 0.6667, 0.8333, 0.1902], ["N", 0.5, 0.0, 0.1902], ["N", 0.6667, 0.3333, 0.1902], ["N", 0.8333, 0.6667, 0.1902], ["N", 0.8333, 0.1667, 0.1902], ["Ga", 0.0, 0.5, 0.2344], ["Ga", 0.1667, 0.8333, 0.2344], ["Ga", 0.0, 0.0, 0.2344], ["Ga", 0.1667, 0.3333, 0.2344], ["Ga", 0.3333, 0.6667, 0.2344], ["Ga", 0.3333, 0.1667, 0.2344], ["Ga", 0.5, 0.5, 0.2344], ["Ga", 0.6667, 0.8333, 0.2344], ["Ga", 0.5, 0.0, 0.2344], ["Ga", 0.6667, 0.3333, 0.2344], ["Ga", 0.8333, 0.6667, 0.2344], ["Ga", 0.8333, 0.1667, 0.2344], ["N", 0.1667, 0.6667, 0.2488], ["N", 0.3333, 1.0, 0.2488], ["N", 0.1667, 0.1667, 0.2488], ["N", 0.3333, 0.5, 0.2488], ["N", 0.5, 0.8333, 0.2488], ["N", 0.5, 0.3333, 0.2488], ["N", 0.6667, 0.6667, 0.2488], ["N", 0.8333, 1.0, 0.2488], ["N", 0.6667, 0.1667, 0.2488], ["N", 0.8333, 0.5, 0.2488], ["N", 0.0, 0.8333, 0.2488], ["N", 1.0, 0.3333, 0.2488], ["H", 0.3333, 1.0, 0.2718], ["H", 0.1667, 0.1667, 0.2718], ["H", 0.3333, 0.5, 0.2718], ["H", 0.5, 0.8333, 0.2718], ["H", 0.6667, 0.6667, 0.2718], ["H", 0.6667, 0.1667, 0.2718], ["H", 0.8333, 0.5, 0.2718], ["H", 0.0, 0.8333, 0.2718], ["H", 1.0, 0.3333, 0.2718], ["O", 0.1148, 0.9127, 0.8433], ["Hf", 0.1672, 0.1624, 0.9349], ["O", 0.5583, 0.6818, 0.8536], ["O", 0.1734, 0.5476, 0.7223], ["Hf", 0.5183, 0.651, 0.9331], ["O", 0.3097, 0.9137, 0.8968], ["O", 0.0765, 0.9974, 0.9025], ["Hf", 0.2011, 0.6648, 0.8099], ["O", 0.4567, 0.4654, 0.6756], ["O", 0.178, 0.8576, 0.6746], ["O", 0.6314, 0.0399, 0.8562], ["O", 0.6261, 0.7714, 0.6697], ["Hf", 0.8684, 0.538, 0.8058], ["O", 0.5056, 0.8055, 0.9097], ["Hf", 0.0781, 0.0252, 0.8158], ["O", 0.8743, 0.1903, 0.7335], ["O", 0.9095, 0.9108, 0.7852], ["Hf", 0.8956, 0.8279, 0.9243], ["O", 0.8711, 0.9697, 0.8388], ["O", 0.0058, 0.5309, 0.6763], ["O", 0.5003, 0.9659, 0.9545], ["O", 0.1702, 0.3288, 0.9607], ["Hf", 0.4715, 0.9667, 0.8285], ["Hf", 0.6887, 0.9834, 0.9325], ["O", 0.6672, 0.4287, 0.9016], ["O", 0.3494, 0.1493, 0.7304], ["Mg", 0.5022, 0.2613, 0.8172], ["Hf", 0.3889, 0.0118, 0.7563], ["O", 0.6635, 0.3188, 0.6752], ["O", 0.9802, 0.6697, 0.7227], ["O", 0.4696, 0.6664, 0.7288], ["Hf", 0.3256, 0.8092, 0.9306], ["O", 0.3453, 0.6986, 0.6773], ["O", 0.4491, 0.4853, 0.905], ["O", 0.9946, 0.49, 0.9578], ["O", 0.8233, 0.8109, 0.7311], ["Hf", 0.282, 0.3596, 0.8271], ["O", 0.2178, 0.0378, 0.7824], ["O", 0.9718, 0.2259, 0.8544], ["O", 0.2999, 0.58, 0.7889], ["O", 0.135, 0.2275, 0.795], ["Hf", 0.8507, 0.5157, 0.9293], ["O", 0.0143, 0.9929, 0.9583], ["O", 0.0621, 0.7158, 0.7883], ["O", 0.3313, 0.7747, 0.8429], ["O", 0.0996, 0.2682, 0.908], ["O", 0.9232, 0.4316, 0.7785], ["Hf", 0.2427, 0.2286, 0.7573], ["Hf", 0.9996, 0.4153, 0.8604], ["O", 0.1688, 0.3927, 0.6729], ["Hf", 0.1831, 0.7228, 0.7068], ["O", 0.3375, 0.202, 0.9059], ["Hf", 0.7563, 0.2562, 0.7674], ["Hf", 0.1137, 0.437, 0.9305], ["O", 0.9365, 0.6883, 0.9053], ["O", 0.6688, 0.3597, 0.9564], ["O", 0.5518, 0.0084, 0.674], ["Mg", 0.4856, 0.3211, 0.7003], ["Hf", 0.7989, 0.1174, 0.8316], ["O", 0.5137, 0.5001, 0.961], ["Hf", 0.4784, 0.7462, 0.7732], ["Hf", 0.1809, 0.0206, 0.7008], ["O", 0.589, 0.1427, 0.7351], ["Hf", 0.3315, 0.4901, 0.7062], ["O", 0.6743, 0.827, 0.9586], ["Hf", 0.2534, 0.0319, 0.8755], ["Hf", 0.6147, 0.5435, 0.8724], ["O", 0.2115, 0.4845, 0.8455], ["Hf", 0.7098, 0.777, 0.8232], ["Hf", 0.8182, 0.8433, 0.6889], ["O", 0.4675, 0.3942, 0.8454], ["O", 0.8192, 0.6701, 0.6711], ["O", 0.5377, 0.1105, 0.7918], ["O", 0.8788, 0.2333, 0.6717], ["O", 0.1839, 0.885, 0.7336], ["O", 0.81, 0.1426, 0.9575], ["O", 0.8354, 0.3662, 0.7207], ["O", 0.3451, 0.6446, 0.9581], ["O", 0.6565, 0.4699, 0.7239], ["Hf", 0.9902, 0.8059, 0.7582], ["O", 0.8126, 0.1228, 0.7862], ["O", 0.3418, 0.2034, 0.9611], ["Mg", 0.3751, 0.6642, 0.8713], ["O", 0.4085, 0.097, 0.8438], ["O", 0.2329, 0.6041, 0.9054], ["O", 0.6292, 0.9092, 0.7479], ["O", 0.4126, 0.4061, 0.736], ["O", 0.7571, 0.9844, 0.7012], ["O", 0.8106, 0.6312, 0.773], ["Mg", 0.9907, 0.0964, 0.8803], ["Hf", 0.593, 0.4909, 0.7653], ["O", 0.009, 0.9853, 0.6729], ["O", 0.4045, 0.3393, 0.7899], ["O", 0.1878, 0.1765, 0.8489], ["O", 0.3264, 0.1672, 0.674], ["O", 0.7574, 0.6215, 0.8364], ["O", 0.1617, 0.3109, 0.7264], ["O", 0.0587, 0.04, 0.7347], ["O", 0.6967, 0.6966, 0.9083], ["O", 0.1923, 0.8159, 0.9582], ["O", 0.8486, 0.6702, 0.958], ["Hf", 0.839, 0.0037, 0.7502], ["O", 0.8232, 0.3226, 0.8335], ["Hf", 0.4998, 0.3481, 0.9322], ["Hf", 0.8242, 0.5214, 0.6994], ["Hf", 0.7084, 0.1692, 0.6982], ["O", 0.6653, 0.3785, 0.7888], ["O", 0.6021, 0.877, 0.8091], ["O", 0.8312, 0.9766, 0.9074], ["O", 0.027, 0.5815, 0.8369], ["Hf", 0.5347, 0.8413, 0.7028], ["O", 0.3828, 0.8612, 0.7254], ["Hf", 0.0212, 0.3598, 0.7064], ["O", 0.5923, 0.6563, 0.7859], ["O", 0.3567, 0.8455, 0.7862], ["O", 0.944, 0.4178, 0.9031]]}, "structure_after_r2scan": {"lattice_angstrom": [[9.567, 5.524, 0.0], [-9.567, 5.524, 0.0], [0.0, 0.0, 44.326]], "sites_fractional": [["Ga", 0.0008, 0.5039, 0.6346], ["Ga", 0.1671, 0.8379, 0.6328], ["Ga", 0.0032, 0.0039, 0.6309], ["Ga", 0.1675, 0.3437, 0.6336], ["Ga", 0.3318, 0.6711, 0.6352], ["Ga", 0.3327, 0.1708, 0.633], ["Ga", 0.4948, 0.5007, 0.6357], ["Ga", 0.6547, 0.8259, 0.6295], ["Ga", 0.5024, 0.0029, 0.6331], ["Ga", 0.6632, 0.3316, 0.6328], ["Ga", 0.8303, 0.6671, 0.6298], ["Ga", 0.8397, 0.1759, 0.6318], ["N", 0.1662, 0.6704, 0.6194], ["N", 0.3356, 0.0042, 0.619], ["N", 0.1663, 0.174, 0.6188], ["N", 0.3348, 0.5077, 0.619], ["N", 0.4942, 0.835, 0.6177], ["N", 0.4993, 0.3364, 0.6191], ["N", 0.6611, 0.662, 0.617], ["N", 0.8302, 0.9998, 0.6199], ["N", 0.6682, 0.1685, 0.6182], ["N", 0.8319, 0.4991, 0.6189], ["N", 0.0002, 0.8353, 0.6175], ["N", 0.0028, 0.3413, 0.6174], ["Ga", 0.1669, 0.6667, 0.5752], ["Ga", 0.334, 0.0007, 0.5748], ["Ga", 0.1674, 0.1688, 0.5745], ["Ga", 0.3341, 0.5016, 0.5751], ["Ga", 0.4978, 0.8331, 0.574], ["Ga", 0.5001, 0.3345, 0.5749], ["Ga", 0.6649, 0.6645, 0.5737], ["Ga", 0.8329, 0.0003, 0.5745], ["Ga", 0.6666, 0.1668, 0.5744], ["Ga", 0.8335, 0.499, 0.5746], ["Ga", 0.0006, 0.8334, 0.5738], ["Ga", 0.0013, 0.3353, 0.5741], ["N", 0.0, 0.5, 0.56], ["N", 0.1667, 0.8333, 0.56], ["N", 0.0, 0.0, 0.56], ["N", 0.1667, 0.3333, 0.56], ["N", 0.3333, 0.6667, 0.56], ["N", 0.3333, 0.1667, 0.56], ["N", 0.5, 0.5, 0.56], ["N", 0.6667, 0.8333, 0.56], ["N", 0.5, 0.0, 0.56], ["N", 0.6667, 0.3333, 0.56], ["N", 0.8333, 0.6667, 0.56], ["N", 0.8333, 0.1667, 0.56], ["Ga", 0.0, 0.5, 0.5158], ["Ga", 0.1667, 0.8333, 0.5158], ["Ga", 0.0, 0.0, 0.5158], ["Ga", 0.1667, 0.3333, 0.5158], ["Ga", 0.3333, 0.6667, 0.5158], ["Ga", 0.3333, 0.1667, 0.5158], ["Ga", 0.5, 0.5, 0.5158], ["Ga", 0.6667, 0.8333, 0.5158], ["Ga", 0.5, 0.0, 0.5158], ["Ga", 0.6667, 0.3333, 0.5158], ["Ga", 0.8333, 0.6667, 0.5158], ["Ga", 0.8333, 0.1667, 0.5158], ["N", 0.1667, 0.6667, 0.5014], ["N", 0.3333, 1.0, 0.5014], ["N", 0.1667, 0.1667, 0.5014], ["N", 0.3333, 0.5, 0.5014], ["N", 0.5, 0.8333, 0.5014], ["N", 0.5, 0.3333, 0.5014], ["N", 0.6667, 0.6667, 0.5014], ["N", 0.8333, 1.0, 0.5014], ["N", 0.6667, 0.1667, 0.5014], ["N", 0.8333, 0.5, 0.5014], ["N", 0.0, 0.8333, 0.5014], ["N", 1.0, 0.3333, 0.5014], ["Ga", 0.1667, 0.6667, 0.4572], ["Ga", 0.3333, 1.0, 0.4572], ["Ga", 0.1667, 0.1667, 0.4572], ["Ga", 0.3333, 0.5, 0.4572], ["Ga", 0.5, 0.8333, 0.4572], ["Ga", 0.5, 0.3333, 0.4572], ["Ga", 0.6667, 0.6667, 0.4572], ["Ga", 0.8333, 1.0, 0.4572], ["Ga", 0.6667, 0.1667, 0.4572], ["Ga", 0.8333, 0.5, 0.4572], ["Ga", 0.0, 0.8333, 0.4572], ["Ga", 1.0, 0.3333, 0.4572], ["N", 0.0, 0.5, 0.4428], ["N", 0.1667, 0.8333, 0.4428], ["N", 0.0, 0.0, 0.4428], ["N", 0.1667, 0.3333, 0.4428], ["N", 0.3333, 0.6667, 0.4428], ["N", 0.3333, 0.1667, 0.4428], ["N", 0.5, 0.5, 0.4428], ["N", 0.6667, 0.8333, 0.4428], ["N", 0.5, 0.0, 0.4428], ["N", 0.6667, 0.3333, 0.4428], ["N", 0.8333, 0.6667, 0.4428], ["N", 0.8333, 0.1667, 0.4428], ["Ga", 0.0, 0.5, 0.3986], ["Ga", 0.1667, 0.8333, 0.3986], ["Ga", 0.0, 0.0, 0.3986], ["Ga", 0.1667, 0.3333, 0.3986], ["Ga", 0.3333, 0.6667, 0.3986], ["Ga", 0.3333, 0.1667, 0.3986], ["Ga", 0.5, 0.5, 0.3986], ["Ga", 0.6667, 0.8333, 0.3986], ["Ga", 0.5, 0.0, 0.3986], ["Ga", 0.6667, 0.3333, 0.3986], ["Ga", 0.8333, 0.6667, 0.3986], ["Ga", 0.8333, 0.1667, 0.3986], ["N", 0.1667, 0.6667, 0.3842], ["N", 0.3333, 1.0, 0.3842], ["N", 0.1667, 0.1667, 0.3842], ["N", 0.3333, 0.5, 0.3842], ["N", 0.5, 0.8333, 0.3842], ["N", 0.5, 0.3333, 0.3842], ["N", 0.6667, 0.6667, 0.3842], ["N", 0.8333, 1.0, 0.3842], ["N", 0.6667, 0.1667, 0.3842], ["N", 0.8333, 0.5, 0.3842], ["N", 0.0, 0.8333, 0.3842], ["N", 1.0, 0.3333, 0.3842], ["H", 0.3333, 1.0, 0.3612], ["H", 0.1667, 0.1667, 0.3612], ["H", 0.3333, 0.5, 0.3612], ["H", 0.5, 0.8333, 0.3612], ["H", 0.6667, 0.6667, 0.3612], ["H", 0.6667, 0.1667, 0.3612], ["H", 0.8333, 0.5, 0.3612], ["H", 0.0, 0.8333, 0.3612], ["H", 1.0, 0.3333, 0.3612], ["Ga", 0.0003, 0.4978, 0.0001], ["Ga", 0.1683, 0.8288, 0.9988], ["Ga", 0.0004, 0.9954, 0.0006], ["Ga", 0.1676, 0.3307, 0.0022], ["Ga", 0.3351, 0.6619, 0.0006], ["Ga", 0.3345, 0.1674, 0.0021], ["Ga", 0.5017, 0.4967, 0.0028], ["Ga", 0.6683, 0.8315, 0.0014], ["Ga", 0.4994, 0.9959, 0.9972], ["Ga", 0.6671, 0.333, 0.9985], ["Ga", 0.8351, 0.6648, 0.9998], ["Ga", 0.8317, 0.1639, 0.9985], ["N", 0.168, 0.6619, 0.0146], ["N", 0.3352, 0.9985, 0.0134], ["N", 0.1649, 0.1626, 0.0155], ["N", 0.3348, 0.4967, 0.0157], ["N", 0.501, 0.8321, 0.0143], ["N", 0.5033, 0.3317, 0.0157], ["N", 0.6695, 0.666, 0.015], ["N", 0.8347, 0.9987, 0.0143], ["N", 0.6642, 0.1645, 0.0129], ["N", 0.8337, 0.4977, 0.0141], ["N", 0.0026, 0.83, 0.0144], ["N", 0.9978, 0.3297, 0.0142], ["Ga", 0.1666, 0.666, 0.0583], ["Ga", 0.334, 0.9993, 0.0578], ["Ga", 0.1662, 0.1659, 0.0591], ["Ga", 0.3334, 0.5, 0.0592], ["Ga", 0.5, 0.8338, 0.0583], ["Ga", 0.5011, 0.333, 0.0591], ["Ga", 0.6677, 0.6671, 0.0588], ["Ga", 0.8339, 0.0005, 0.0583], ["Ga", 0.6658, 0.1662, 0.0574], ["Ga", 0.8331, 0.4995, 0.0582], ["Ga", 0.0007, 0.8328, 0.0582], ["Ga", 0.999, 0.3327, 0.0583], ["N", 0.0, 0.5, 0.073], ["N", 0.1667, 0.8333, 0.073], ["N", 0.0, 0.0, 0.073], ["N", 0.1667, 0.3333, 0.073], ["N", 0.3333, 0.6667, 0.073], ["N", 0.3333, 0.1667, 0.073], ["N", 0.5, 0.5, 0.073], ["N", 0.6667, 0.8333, 0.073], ["N", 0.5, 0.0, 0.073], ["N", 0.6667, 0.3333, 0.073], ["N", 0.8333, 0.6667, 0.073], ["N", 0.8333, 0.1667, 0.073], ["Ga", 0.0, 0.5, 0.1172], ["Ga", 0.1667, 0.8333, 0.1172], ["Ga", 0.0, 0.0, 0.1172], ["Ga", 0.1667, 0.3333, 0.1172], ["Ga", 0.3333, 0.6667, 0.1172], ["Ga", 0.3333, 0.1667, 0.1172], ["Ga", 0.5, 0.5, 0.1172], ["Ga", 0.6667, 0.8333, 0.1172], ["Ga", 0.5, 0.0, 0.1172], ["Ga", 0.6667, 0.3333, 0.1172], ["Ga", 0.8333, 0.6667, 0.1172], ["Ga", 0.8333, 0.1667, 0.1172], ["N", 0.1667, 0.6667, 0.1316], ["N", 0.3333, 1.0, 0.1316], ["N", 0.1667, 0.1667, 0.1316], ["N", 0.3333, 0.5, 0.1316], ["N", 0.5, 0.8333, 0.1316], ["N", 0.5, 0.3333, 0.1316], ["N", 0.6667, 0.6667, 0.1316], ["N", 0.8333, 1.0, 0.1316], ["N", 0.6667, 0.1667, 0.1316], ["N", 0.8333, 0.5, 0.1316], ["N", 0.0, 0.8333, 0.1316], ["N", 1.0, 0.3333, 0.1316], ["Ga", 0.1667, 0.6667, 0.1758], ["Ga", 0.3333, 1.0, 0.1758], ["Ga", 0.1667, 0.1667, 0.1758], ["Ga", 0.3333, 0.5, 0.1758], ["Ga", 0.5, 0.8333, 0.1758], ["Ga", 0.5, 0.3333, 0.1758], ["Ga", 0.6667, 0.6667, 0.1758], ["Ga", 0.8333, 1.0, 0.1758], ["Ga", 0.6667, 0.1667, 0.1758], ["Ga", 0.8333, 0.5, 0.1758], ["Ga", 0.0, 0.8333, 0.1758], ["Ga", 1.0, 0.3333, 0.1758], ["N", 0.0, 0.5, 0.1902], ["N", 0.1667, 0.8333, 0.1902], ["N", 0.0, 0.0, 0.1902], ["N", 0.1667, 0.3333, 0.1902], ["N", 0.3333, 0.6667, 0.1902], ["N", 0.3333, 0.1667, 0.1902], ["N", 0.5, 0.5, 0.1902], ["N", 0.6667, 0.8333, 0.1902], ["N", 0.5, 0.0, 0.1902], ["N", 0.6667, 0.3333, 0.1902], ["N", 0.8333, 0.6667, 0.1902], ["N", 0.8333, 0.1667, 0.1902], ["Ga", 0.0, 0.5, 0.2344], ["Ga", 0.1667, 0.8333, 0.2344], ["Ga", 0.0, 0.0, 0.2344], ["Ga", 0.1667, 0.3333, 0.2344], ["Ga", 0.3333, 0.6667, 0.2344], ["Ga", 0.3333, 0.1667, 0.2344], ["Ga", 0.5, 0.5, 0.2344], ["Ga", 0.6667, 0.8333, 0.2344], ["Ga", 0.5, 0.0, 0.2344], ["Ga", 0.6667, 0.3333, 0.2344], ["Ga", 0.8333, 0.6667, 0.2344], ["Ga", 0.8333, 0.1667, 0.2344], ["N", 0.1667, 0.6667, 0.2488], ["N", 0.3333, 1.0, 0.2488], ["N", 0.1667, 0.1667, 0.2488], ["N", 0.3333, 0.5, 0.2488], ["N", 0.5, 0.8333, 0.2488], ["N", 0.5, 0.3333, 0.2488], ["N", 0.6667, 0.6667, 0.2488], ["N", 0.8333, 1.0, 0.2488], ["N", 0.6667, 0.1667, 0.2488], ["N", 0.8333, 0.5, 0.2488], ["N", 0.0, 0.8333, 0.2488], ["N", 1.0, 0.3333, 0.2488], ["H", 0.3333, 1.0, 0.2718], ["H", 0.1667, 0.1667, 0.2718], ["H", 0.3333, 0.5, 0.2718], ["H", 0.5, 0.8333, 0.2718], ["H", 0.6667, 0.6667, 0.2718], ["H", 0.6667, 0.1667, 0.2718], ["H", 0.8333, 0.5, 0.2718], ["H", 0.0, 0.8333, 0.2718], ["H", 1.0, 0.3333, 0.2718], ["O", 0.1064, 0.9048, 0.8432], ["Hf", 0.1613, 0.1572, 0.9347], ["O", 0.5527, 0.6797, 0.8543], ["O", 0.1657, 0.5454, 0.722], ["Hf", 0.5119, 0.6472, 0.933], ["O", 0.3034, 0.9083, 0.8974], ["O", 0.0702, 0.9906, 0.9028], ["Hf", 0.191, 0.6735, 0.8091], ["O", 0.4519, 0.4648, 0.6762], ["O", 0.1711, 0.8563, 0.6746], ["O", 0.6251, 0.0371, 0.8565], ["O", 0.6175, 0.7699, 0.6698], ["Hf", 0.8596, 0.5396, 0.8057], ["O", 0.5031, 0.8052, 0.9103], ["Hf", 0.0684, 0.0175, 0.816], ["O", 0.8638, 0.1881, 0.7336], ["O", 0.8977, 0.9083, 0.785], ["Hf", 0.8895, 0.8227, 0.9247], ["O", 0.8618, 0.9632, 0.8391], ["O", 0.9989, 0.5307, 0.6763], ["O", 0.4975, 0.964, 0.9553], ["O", 0.1639, 0.3249, 0.9608], ["Hf", 0.4656, 0.9654, 0.8287], ["Hf", 0.6833, 0.9803, 0.9323], ["O", 0.6627, 0.426, 0.9017], ["O", 0.3395, 0.1486, 0.7307], ["Mg", 0.4953, 0.2583, 0.8177], ["Hf", 0.3811, 0.0119, 0.7563], ["O", 0.6572, 0.319, 0.6752], ["O", 0.9701, 0.6651, 0.7232], ["O", 0.4602, 0.6648, 0.729], ["Hf", 0.323, 0.8061, 0.9312], ["O", 0.3377, 0.697, 0.6773], ["O", 0.4443, 0.4794, 0.9055], ["O", 0.9901, 0.4849, 0.9579], ["O", 0.8105, 0.8073, 0.7307], ["Hf", 0.2723, 0.3487, 0.8291], ["O", 0.21, 0.0363, 0.7824], ["O", 0.964, 0.2203, 0.8548], ["O", 0.285, 0.5855, 0.7883], ["O", 0.1265, 0.2221, 0.7963], ["Hf", 0.8458, 0.5112, 0.929], ["O", 0.011, 0.9894, 0.9588], ["O", 0.0491, 0.7206, 0.7886], ["O", 0.3228, 0.7735, 0.8429], ["O", 0.0904, 0.2598, 0.908], ["O", 0.9145, 0.4323, 0.7785], ["Hf", 0.2331, 0.2263, 0.7581], ["Hf", 0.9937, 0.4106, 0.8596], ["O", 0.162, 0.387, 0.6734], ["Hf", 0.1727, 0.7197, 0.7068], ["O", 0.3315, 0.1945, 0.9063], ["Hf", 0.7491, 0.2567, 0.7676], ["Hf", 0.1053, 0.4284, 0.93], ["O", 0.9308, 0.6838, 0.9053], ["O", 0.6638, 0.3564, 0.9567], ["O", 0.5424, 0.0072, 0.6744], ["Mg", 0.4774, 0.3185, 0.7008], ["Hf", 0.7921, 0.1138, 0.8316], ["O", 0.5119, 0.4991, 0.9612], ["Hf", 0.4676, 0.7443, 0.7732], ["Hf", 0.1735, 0.0196, 0.7008], ["O", 0.5801, 0.1436, 0.735], ["Hf", 0.3236, 0.4874, 0.7069], ["O", 0.6714, 0.8242, 0.9586], ["Hf", 0.2449, 0.0237, 0.8758], ["Hf", 0.6096, 0.5411, 0.8727], ["O", 0.2071, 0.4752, 0.8474], ["Hf", 0.6994, 0.7725, 0.8229], ["Hf", 0.8097, 0.844, 0.6887], ["O", 0.4598, 0.3882, 0.8465], ["O", 0.8127, 0.6702, 0.6715], ["O", 0.5311, 0.1111, 0.792], ["O", 0.8705, 0.2312, 0.6719], ["O", 0.1736, 0.8834, 0.7334], ["O", 0.8062, 0.1383, 0.9578], ["O", 0.8289, 0.3654, 0.7207], ["O", 0.3478, 0.6474, 0.9591], ["O", 0.6489, 0.4651, 0.7247], ["Hf", 0.9779, 0.8048, 0.7574], ["O", 0.8038, 0.121, 0.7862], ["O", 0.3366, 0.2031, 0.9615], ["Mg", 0.3658, 0.6595, 0.8707], ["O", 0.4013, 0.0934, 0.8444], ["O", 0.2329, 0.5995, 0.9068], ["O", 0.6175, 0.9089, 0.7482], ["O", 0.4037, 0.4045, 0.7367], ["O", 0.7472, 0.9824, 0.7016], ["O", 0.7984, 0.631, 0.7733], ["Mg", 0.9828, 0.0885, 0.88], ["Hf", 0.5835, 0.4881, 0.7658], ["O", 0.002, 0.9846, 0.6731], ["O", 0.3957, 0.3359, 0.7906], ["O", 0.1764, 0.165, 0.8501], ["O", 0.3205, 0.1656, 0.6742], ["O", 0.7498, 0.619, 0.8364], ["O", 0.152, 0.3093, 0.7275], ["O", 0.0484, 0.0363, 0.7348], ["O", 0.6907, 0.6912, 0.9087], ["O", 0.1897, 0.8122, 0.9589], ["O", 0.845, 0.6659, 0.9583], ["Hf", 0.8271, 0.0017, 0.7505], ["O", 0.8154, 0.3162, 0.8336], ["Hf", 0.4943, 0.3442, 0.932], ["Hf", 0.8148, 0.5187, 0.6995], ["Hf", 0.7002, 0.1682, 0.6985], ["O", 0.6578, 0.3783, 0.7897], ["O", 0.592, 0.873, 0.8093], ["O", 0.8264, 0.9708, 0.908], ["O", 0.0199, 0.577, 0.8361], ["Hf", 0.5244, 0.8394, 0.703], ["O", 0.3717, 0.8567, 0.7259], ["Hf", 0.0135, 0.3563, 0.7067], ["O", 0.5764, 0.65, 0.7863], ["O", 0.3485, 0.8503, 0.7864], ["O", 0.9397, 0.4147, 0.9025]]}, "definitions": "The barrier for holes is the channel's valence edge less the insulator's, and that for electrons is the insulator's conduction edge less the channel's. By our own rule, the glass's valence edge passes over one filled level for every 20 anions, which in oxides usually puts it 0.2 to 0.7 eV under the highest, and with nitrogen can put it further. Its conduction edge passes over up to as many empty levels that are spread over fewer than ten atoms.", "run_times": ["r²SCAN and HSE06 on the channel's crystal (4 atoms): 11 s on 16 vCPUs (Intel Xeon).", "melt, quench and vibrations of the glass with PET-MAD, 6 runs (104 atoms): 1,799 to 2,653 s each on 4 vCPUs (AMD EPYC).", "r²SCAN relaxation of the glass in the DFT code, 6 runs (104 atoms): 200 to 712 s each on 16 vCPUs (AMD EPYC).", "levels of the glass in the DFT code, once with HSE06 and twice with dielectric-dependent PBE0, 6 runs (104 atoms): 451 to 629 s each on 16 vCPUs (AMD EPYC).", "melt and quench of the insulator on the channel with PET-MAD, 10 runs (284 atoms): 1,389 to 2,737 s each on 16 vCPUs (AMD EPYC).", "r²SCAN relaxation of the stack in the DFT code, 10 runs (374 atoms): 408 to 1,107 s each on 16 vCPUs (AMD EPYC, Intel Xeon)."]}